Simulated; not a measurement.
{"formula": "Ba2BiScO6", "space_group": "Fm-3m", "property": "elastic stiffness", "method": {"name": "r²SCAN, from the stresses under strains of about 1% with the atoms relaxed, at 0 K", "program": "dft", "known_error": "In our tests of r²SCAN on semiconductors and insulators without moments, the bulk modulus was typically 6% from the measured one (167 crystals), and the shear modulus 4%, mostly too high (57)."}, "notes": ["The constants are the independent ones, in Voigt's notation.", "The first three moduli are a polycrystal's, as Hill's means of Reuss's and Voigt's bounds, and they give the sound speeds and the Debye temperature. The hydrostatic bulk modulus is a single crystal's, in the limit of zero pressure. The minimum conductivity is Cahill's estimate of what vibrations alone would carry in the same solid fully disordered, at high temperature, and isn't the crystal's.", "An elastically stable crystal can still have unstable vibrations.", "The values leave out spin–orbit coupling.", "The remaining notes are on the crystal's structure and ground state.", "The gap in r²SCAN is typically 20 to 30% too narrow, by our tests."], "values": {"bulk_modulus_GPa": 138, "shear_modulus_GPa": 88.6, "young_modulus_GPa": 219, "poisson_ratio": 0.24, "elastically_stable": true, "elastic_constants_GPa": {"C11": 259, "C12": 77.1, "C44": 86.9}, "density_g_per_cm3": 7.04, "hydrostatic_bulk_modulus_GPa": 138, "bulk_modulus_bounds_GPa": [138, 138], "shear_modulus_bounds_GPa": [88.6, 88.6], "universal_anisotropy_index": 0.0, "bulk_over_shear_modulus": 1.56, "young_moduli_along_x_y_z_GPa": [224, 224, 224], "linear_compressibilities_along_x_y_z_per_TPa": [2.42, 2.42, 2.42], "longitudinal_sound_speed_km_per_s": 6.03, "transverse_sound_speed_km_per_s": 3.55, "mean_sound_speed_km_per_s": 3.93, "debye_temperature_K": 477, "minimum_lattice_thermal_conductivity_W_per_m_K": 1.2}, "structure": {"cell": {"a": 8.383}, "sites": [["Ba", "8c", 0.25, 0.25, 0.25], ["Bi", "4a", 0, 0, 0], ["Sc", "4b", 0.5, 0.5, 0.5], ["O", "24e", 0.2499, 0, 0]], "relaxed_in": "r²SCAN", "starting_structure": "a calculated one, made by putting other elements into a structure from the Materials Project or the Crystallography Open Database and relaxing it with the learned potential PET-OMat"}, "ground_state": {"method": "r²SCAN", "program": "dft", "energy_above_hull_meV_per_atom": 0, "magnetic_order": "none"}, "notes_on_the_results": {"notes": ["The remaining notes are on the crystal's structure and ground state.", "The crystal's relaxation began in space group R-3 with 10 atoms in the primitive cell, and ended within 0.03 Å of the higher symmetry of space group Fm-3m."]}, "run_times": {"this_property": ["r²SCAN relaxation in a fixed cell for the elastic constants, 4 runs (10 atoms, 5×5×5 k-mesh, 3 steps): 11 to 12 s each on 16 vCPUs (AMD EPYC), summing to 45 s."]}}